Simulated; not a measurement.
{"formula": "PtCrHfO6", "space_group": "P4_2nm", "property": "refractive index and optical absorption", "method": {"name": "r²SCAN by independent particles, moved to HSE06's gap, without excitons, local fields, phonons or spin–orbit coupling", "program": "dft", "known_error": "Our tests don't cover a spectrum that fails its checks."}, "notes": ["HSE06 can hold up moments and open a false gap in a compound that is really a metal, as many with one d electron or a mixed valence are.", "The remaining notes are on the crystal's structure and ground state.", "r²SCAN can choose the wrong magnetic order, or give one to a crystal that really has none."], "caution": "Some of these results are doubtful; see the notes after them.", "values": {"refractive_index_at_589_nm": null, "onset_of_direct_absorption_at_1_per_μm_eV": null}, "structure": {"cell": {"a": 4.626, "c": 9.236}, "sites": [["Pt", "2a", 0, 0, 0], ["Cr", "2a", 0, 0, 0.3372], ["Hf", "2a", 0, 0, 0.6685], ["O", "4c", 0.1847, 0.1847, 0.173], ["O", "4c", 0.1955, 0.1955, 0.4951], ["O", "4c", 0.2086, 0.2086, 0.8366]], "relaxed_in": "r²SCAN", "starting_structure": "a calculated one from the Alexandria database"}, "ground_state": {"method": "r²SCAN", "program": "dft", "energy_above_hull_meV_per_atom": 82, "magnetic_order": "ferromagnetic"}, "notes_on_the_results": {"notes": ["The unshifted direct gap is under 0.15 eV. The dipoles grow as one over that gap, and a shift doesn't shrink them, so the absorption near the edge can be far too high. So none of the figures in these notes is given as a value.", "Optical spectrum by independent particles, in the DFT code with r²SCAN, without excitons, local fields, phonons or spin–orbit coupling. Every transition is moved up by 1.46 eV, which makes the least direct gap 1.57 eV, as in HSE06. That is also its band gap, to within 0.02 eV.", "The transition across r²SCAN's least direct gap, at Γ, is weak: its Kane energy 2|p|²/m is 0.44 eV, as a mean over polarisations (0.66 across c and 0.00 along c). That is summed over the 2 transitions within about 0.03 eV of the lowest. The first one at that point whose mean Kane energy is 1 eV or more lies 2.71 eV higher.", "Averaged over polarisations, absorption reaches 1 per μm (10⁴ cm⁻¹) at 1.57 eV, which is 0.02 eV above the band gap of 1.55 eV, and 10 per μm at 1.75 eV. At 589 nm (2.10 eV) it is 54 per μm.", "Some polarisation reaches 1 per μm at 1.57 eV, and at 1.72 eV all of them do, a spread of 0.15 eV. By axis, it is first reached at 1.57 eV across c and 1.72 eV along c.", "Up to 9 eV, the mean ε₂, smoothed by 0.1 eV, has peaks of 18 at 1.9 eV and 8.9 at 7.6 eV.", "With the ions held, the mean permittivity is 8.99 in the static limit, for a long-wave index of 3.00 and a birefringence of 0.030. At 589 nm the mean refractive index is 2.15 (1.84 across c and 2.71 along c), with a birefringence of 0.871. That photon's energy lies above the direct gap, so the index there is the real part of a complex one, and can change fast with the wavelength. The mean index doesn't rise from 656 nm to 486, where it is 4.05 and 1.77, so it has no Abbe number.", "Sunlight (AM1.5G) offers 27.1 mA/cm² above the band gap of 1.55 eV, of which a film 500 nm thick on a mirror, with no reflection at its front, absorbs 26.5. With only the radiative loss of a perfect absorber with that gap, the film's efficiency would be 30.6%.", "The shift exceeds the gap that it corrects, so the strength of the absorption near the edge is uncertain. In a magnet one shift for all transitions is crude, and those within an ion's own shell, which colour many such crystals, are missing. If p, d or f levels of Pt form a band edge, spin–orbit coupling mixes them, which can brighten a weak or forbidden transition, though not one that parity forbids, and can shrink the spread between polarisations.", "The remaining notes are on the crystal's structure and ground state.", "Without a U, the gap in r²SCAN of a compound with moments on an open d shell can be several times too narrow."]}, "run_times": {"this_property": ["HSE06 single point with band energies, 2 runs (18 atoms, 75 k-points, spin-polarised): 65 s (bands at 1 k-point) and 75 s (bands at 9 k-points) on 16 vCPUs (AMD EPYC).", "r²SCAN single point with independent-particle optics (18 atoms, 256 k-points, 173 bands, k·p interpolation between the k-points, spin-polarised): 66 s on 16 vCPUs (AMD EPYC).", "r²SCAN single point with independent-particle optics (18 atoms, 256 k-points, 1 k-point for the optics, 51 empty bands, spin-polarised): 53 s on 16 vCPUs (AMD EPYC).", "Together these used 69 vCPU-minutes."]}}